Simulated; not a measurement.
{"formula": "LaScGeO5", "space_group": "C2/c", "property": "electric field gradients and quadrupole couplings", "method": {"name": "r²SCAN", "program": "dft", "known_error": "In our tests on 74 crystals, 83 quadrupole couplings of various elements lay typically 10% from the measured ones, and within 25% four times in five, though small ones can be far off."}, "notes": ["The gradients are for atoms at rest. Vzz is the tensor's principal value of largest size. A coupling is the size of eQVzz/h, for the isotope's tabulated quadrupole moment Q (Stone, IAEA, INDC(NDS)-0833, 2021). A site's number counts its element's sites in the structure's order.", "The remaining notes are on the crystal's structure and ground state.", "The gap in r²SCAN is typically 20 to 30% too narrow, by our tests."], "values": {"sites": {"La": {"Vzz_1e21_V_per_m2": 26.6, "asymmetry": 0.59, "isotope": "139La", "quadrupole_coupling_size_MHz": 133, "highest_NQR_line_MHz": 27.4}, "Sc": {"Vzz_1e21_V_per_m2": -8.52, "asymmetry": 0.1, "Vzz_axis": "towards a neighbouring O", "isotope": "45Sc", "quadrupole_coupling_size_MHz": 45.3, "highest_NQR_line_MHz": 9.71}, "Ge": {"Vzz_1e21_V_per_m2": 2.82, "asymmetry": 0.18, "isotope": "73Ge", "quadrupole_coupling_size_MHz": 13.4, "highest_NQR_line_MHz": 2.22}, "O1": {"Vzz_1e21_V_per_m2": -1.06, "asymmetry": 0.21, "isotope": "17O", "quadrupole_coupling_size_MHz": 0.657, "highest_NQR_line_MHz": 0.195}, "O2": {"Vzz_1e21_V_per_m2": 8.06, "asymmetry": 0.09, "isotope": "17O", "quadrupole_coupling_size_MHz": 4.99, "highest_NQR_line_MHz": 1.49}, "O3": {"Vzz_1e21_V_per_m2": 8.12, "asymmetry": 0.06, "isotope": "17O", "quadrupole_coupling_size_MHz": 5.02, "highest_NQR_line_MHz": 1.51}}}, "structure": {"cell": {"a": 6.872, "b": 9.302, "c": 7.276, "beta": 111.63}, "sites": [["La", "4e", 0, 0.3281, 0.25], ["Sc", "4a", 0, 0, 0], ["Ge", "4e", 0, 0.6785, 0.25], ["O", "4e", 0, 0.087, 0.25], ["O", "8f", 0.1109, 0.2124, 0.6165], ["O", "8f", 0.1757, 0.4372, 0.9249]], "relaxed_in": "r²SCAN", "starting_structure": "a calculated one from the Alexandria database"}, "ground_state": {"method": "r²SCAN", "program": "dft", "energy_above_hull_meV_per_atom": 9, "magnetic_order": "none"}, "notes_on_the_results": {"notes": ["Among the atoms of Sc, Vzz lies along 2 different directions."]}, "run_times": {"this_property": ["r²SCAN single point with electric field gradients (16 atoms, 175 k-points): 7 s on 16 vCPUs (AMD EPYC)."]}}